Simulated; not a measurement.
{"formula": "Mg2GeO4", "space_group": "Pnma", "property": "point defect", "of": {"defect": "Li on Mg's site", "site": ["Mg", "4a", 0, 0, 0]}, "method": {"name": "DD-RSH-CAM supercell at one k-point, with the atoms held where r²SCAN left them after a search in PBEsol, and corrected for its size", "program": "VASP 6.6.1, with our DFT code for the band gap and the permittivities, and pydefect 0.10.1 for the correction", "known_error": "Four deep acceptors' levels were 0.4 to 1.2 eV deeper than measured."}, "notes": ["Only the nearest neighbours are listed, so longer bonds may be left out.", "In our tests on nine oxides of Zn, Cd or main-group metals, DD-RSH-CAM's gap was always wider than the measured one, by 0.7 eV on average. So this gap may be too wide, and levels may lie nearer one edge or both than is given.", "The remaining notes are on the crystal's structure and ground state.", "A real form can lie above another if it is made at high pressure or temperature. DFT can also misrank two forms, as r²SCAN puts rutile above anatase, and hcp Co above bcc.", "The gap in r²SCAN is typically 20 to 30% too narrow, by our tests."], "caution": "Some of these results are doubtful; see the notes after them.", "structure": {"cell": {"a": 10.292, "b": 6.023, "c": 4.913}, "sites": [["Mg", "4a", 0, 0, 0], ["Mg", "4c", 0.2243, 0.25, 0.4928], ["Ge", "4c", 0.4053, 0.25, 0.9356], ["O", "4c", 0.06, 0.25, 0.7292], ["O", "4c", 0.4082, 0.25, 0.2883], ["O", "8d", 0.1647, 0.521, 0.2661]], "relaxed_in": "r²SCAN", "starting_structure": "a calculated one from the Materials Project"}, "values": {"host_band_gap_eV": 7.62, "stable_charges": [0, -1], "further_charges_may_be_stable": true, "transition_levels": [{"charges": "0/-1", "above_valence_band_eV": 2.67, "below_conduction_band_eV": 4.95}]}, "ground_state": {"method": "r²SCAN", "program": "our DFT code", "energy_above_hull_meV_per_atom": 18, "magnetic_order": "none"}, "notes_on_the_results": {"notes": ["Charges from +1 to −1 were calculated, in a supercell of 112 atoms whose images lie 11.5 Å apart. There, at one mean-value k-point, away from Γ, VASP relaxed seven defect structures with PBEsol, and then, with r²SCAN, the best at each charge that the defect held. A relaxation stops, often at its first step in the second functional, once it is predicted to gain under 4 meV more in the first or 8 meV in the second, and that gain is counted. One that runs out of steps may have up to 50 meV left. The size correction (after Kumagai and Oba) uses a static permittivity of 7.4 to 7.7 by axis. Of two sites it is on the one that is lowest at a charge of −1, by 0.38 eV in PBEsol. Its other charges were started only there, and on another site its levels may differ.", "VASP then ran DD-RSH-CAM on three of the defect's structures and on the perfect cell, with the atoms held. Those are the states that were stable in r²SCAN or might become so, and the hybrid hasn't tested any other charge. The valence-band top is the perfect cell's highest level, moved by r²SCAN's step from its k-point to the true top, and the gap of 7.6 eV is DD-RSH-CAM's by our DFT code. DD-RSH-CAM's share of exact exchange falls from 100% at short range to 33% at long range, which is the inverse of the crystal's electronic permittivity, and is half way between at 0.3 Å.", "As the Fermi level rises through the gap, the defect's charge goes from 0 to −1. (0/−1) lies 2.67 eV above the valence-band top and 4.95 eV below the conduction-band bottom. No positive state was found to be stable in the gap (but no starting structure put a second hole into the first one's distortion).", "Counting from the valence-band top, the study from r²SCAN's energies, in HSE06's gap of 5.5 eV, has (0/−1) at 1.78 eV. That puts (0/−1) 3.69 eV below HSE06's conduction-band bottom. That study's energy at a charge of 0 isn't plain r²SCAN's, whose self-interaction tends to spread a carrier. The trapped hole's energy is taken from its orbital, as calculated in the same structure without that carrier.", "At a charge of −1, it has 6 O at 2.05 to 2.23 Å, where Mg had 6 O at 2.06 to 2.14 Å. At a charge of 0, with one unpaired electron and 86% of the atoms' spin on one O, it has 5 O at 1.99 to 2.18 Å, where Mg had 6 O at 2.06 to 2.14 Å (of which 1 O is now 2.63 Å away), and lies 0.3 Å off the site.", "At a charge of 0, DD-RSH-CAM leaves a force of 1.1 eV/Å, net of any in the perfect cell, on an atom, so that state might gain up to some tenths of an eV by relaxing. With self-interaction taken out, the study in r²SCAN traps a hole 1.78 eV from the valence-band top, at a charge of 0. Methods can differ by half an eV or more on such a carrier, even on one structure.", "The remaining notes are on the crystal's structure and ground state.", "The crystal lies 18 meV per atom above another structure of this formula, a measured one (COD 9010486) in space group Fd-3m."]}, "run_times": {"this_property": ["Our DFT code, r²SCAN DFPT permittivity and Born charges with their ground state (28 atoms, 36 k-points, further k-points of its own for the field's response): 15 s on 16 vCPUs (AMD EPYC).", "Our DFT code, RPA@r²SCAN dielectric matrix at one q-point with its ground state (28 atoms, 2 k-points, 1,271 empty bands, 150 eV screening cutoff): 37 s on 16 vCPUs (AMD EPYC).", "Our DFT code, DD-RSH-CAM single point (28 atoms, 16 k-points): 63 s on 16 vCPUs (AMD EPYC).", "Our DFT code, r²SCAN single point (28 atoms, 36 k-points): 12 s on 4 vCPUs (AMD EPYC).", "Our DFT code, HSE06 single point (28 atoms, 16 k-points): 42 s on 16 vCPUs (AMD EPYC).", "Our DFT code, r²SCAN single point with band energies (28 atoms, 64 k-points, bands at 4 k-points): 22 s on 4 vCPUs (AMD EPYC).", "Our DFT code, r²SCAN DFPT Γ-point phonons, permittivity and Born charges with their ground state (28 atoms, 36 k-points, further k-points of its own for the field's response): 74 s on 16 vCPUs (AMD EPYC).", "pydefect, finite-size charge corrections, 17 runs: 2 to 3 s each on 4 vCPUs, summing to 45 s.", "Its runs, timed or not, include those on the perfect crystal, and the semilocal search for the defect's structures."]}}